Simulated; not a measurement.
{"formula": "Sr4Bi6O19", "space_group": "I23", "property": "Raman spectrum", "method": {"name": "harmonic modes at Γ, from force constants, Born charges and Raman tensors by perturbation theory in r²SCAN, with Placzek's formula for a powder's areas at 532 nm and 300 K, off resonance", "program": "The DFT code, with our own scripts for the modes, their symmetries and their areas", "known_error": "In our tests on 40 insulators, half of 110 measured Raman lines were met within 1.4%, and nine in ten within 7%; the line of largest area was the one that is measured strongest in 8 of 10 crystals (whose spectra we took from memory), and no efficiency was set against a measured one."}, "notes": ["Strongest means of largest area. Widths aren't calculated, and a narrow line may stand taller.", "Only a few kinds of bond are examined in naming a mode's motion, so it may also stretch others.", "Polar modes are given at their transverse frequencies, with only the Raman area that is scattered within about 15 cm⁻¹ of those. Their longitudinal and oblique waves scatter at other frequencies, and are left out of the lines, the total and the shares.", "The vibrations are calculated without spin–orbit coupling, which can shift them with such heavy atoms."], "caution": "Some of these results are doubtful; see the notes after them.", "values": {"lines_allowed_by_symmetry": 34, "strongest_line_cm-1": 539, "strongest_line_percent_of_area": 28, "strongest_line_efficiency_1e-9_per_cm_per_sr": 1100, "total_efficiency_1e-9_per_cm_per_sr": 3700, "lines": [{"frequency_cm-1": 57, "symmetry": "T", "area_percent_of_strongest": 1, "kinetic_energy_and_motion": "Sr 42%, Bi 36%, O 22%"}, {"frequency_cm-1": 77, "symmetry": "T", "area_percent_of_strongest": "<1", "kinetic_energy_and_motion": "Bi 59%, Sr 26%"}, {"frequency_cm-1": 79, "symmetry": "T", "area_percent_of_strongest": "<1", "kinetic_energy_and_motion": "Sr 67%, Bi 27%"}, {"frequency_cm-1": 94, "symmetry": "A", "area_percent_of_strongest": 45, "kinetic_energy_and_motion": "O 93%"}, {"frequency_cm-1": 104, "symmetry": "T", "area_percent_of_strongest": 3, "kinetic_energy_and_motion": "Sr 47%, Bi 44%"}, {"frequency_cm-1": 110, "symmetry": "E", "area_percent_of_strongest": 4, "kinetic_energy_and_motion": "Sr 98%"}, {"frequency_cm-1": 115, "symmetry": "T", "area_percent_of_strongest": "<1", "kinetic_energy_and_motion": "Bi 45%, Sr 42%"}, {"frequency_cm-1": 126, "symmetry": "T", "area_percent_of_strongest": "<1", "kinetic_energy_and_motion": "Bi 65%, O 25%"}, {"frequency_cm-1": 144, "symmetry": "T", "area_percent_of_strongest": 4, "kinetic_energy_and_motion": "Bi 57%, Sr 27%, O 16%"}, {"frequency_cm-1": 147, "symmetry": "A", "area_percent_of_strongest": 14, "kinetic_energy_and_motion": "Bi 80%"}, {"frequency_cm-1": 154, "symmetry": "T", "area_percent_of_strongest": 3, "kinetic_energy_and_motion": "O 76%"}, {"frequency_cm-1": 182, "symmetry": "A", "area_percent_of_strongest": 29, "kinetic_energy_and_motion": "Sr 82%"}, {"frequency_cm-1": 208, "symmetry": "E", "area_percent_of_strongest": 2, "kinetic_energy_and_motion": "Bi 93%"}, {"frequency_cm-1": 214, "symmetry": "T", "area_percent_of_strongest": "<1", "kinetic_energy_and_motion": "O 94%"}, {"frequency_cm-1": 230, "symmetry": "T", "area_percent_of_strongest": "<1", "kinetic_energy_and_motion": "O 90%"}, {"frequency_cm-1": 271, "symmetry": "T", "area_percent_of_strongest": "<1", "kinetic_energy_and_motion": "O 74%, Bi 25%"}, {"frequency_cm-1": 282, "symmetry": "E", "area_percent_of_strongest": "<1", "kinetic_energy_and_motion": "O 100%"}, {"frequency_cm-1": 297, "symmetry": "T", "area_percent_of_strongest": 1, "kinetic_energy_and_motion": "O 97%"}, {"frequency_cm-1": 341, "symmetry": "T", "area_percent_of_strongest": 1, "kinetic_energy_and_motion": "O 94%"}, {"frequency_cm-1": 396, "symmetry": "T", "area_percent_of_strongest": 6, "kinetic_energy_and_motion": "O 93%; stretches Bi–O"}, {"frequency_cm-1": 398, "symmetry": "T", "area_percent_of_strongest": "<1", "kinetic_energy_and_motion": "O 94%; stretches Bi–O"}, {"frequency_cm-1": 400, "symmetry": "A", "area_percent_of_strongest": 73, "kinetic_energy_and_motion": "O 92%; stretches Bi–O"}, {"frequency_cm-1": 415, "symmetry": "T", "area_percent_of_strongest": "<1", "kinetic_energy_and_motion": "O 94%; stretches Bi–O"}, {"frequency_cm-1": 437, "symmetry": "E", "area_percent_of_strongest": 2, "kinetic_energy_and_motion": "O 98%"}, {"frequency_cm-1": 460, "symmetry": "T", "area_percent_of_strongest": "<1", "kinetic_energy_and_motion": "O 90%; stretches Bi–O"}, {"frequency_cm-1": 474, "symmetry": "A", "area_percent_of_strongest": 54, "kinetic_energy_and_motion": "O 100%; stretches Bi–O"}, {"frequency_cm-1": 478, "symmetry": "T", "area_percent_of_strongest": "<1", "kinetic_energy_and_motion": "O 95%; stretches Bi–O"}, {"frequency_cm-1": 498, "symmetry": "T", "area_percent_of_strongest": "<1", "kinetic_energy_and_motion": "O 95%; stretches Bi–O"}, {"frequency_cm-1": 516, "symmetry": "E", "area_percent_of_strongest": "<1", "kinetic_energy_and_motion": "O 99%; stretches Bi–O"}, {"frequency_cm-1": 539, "symmetry": "A", "area_percent_of_strongest": 100, "kinetic_energy_and_motion": "O 98%; stretches Bi–O"}, {"frequency_cm-1": 561, "symmetry": "T", "area_percent_of_strongest": "<1", "kinetic_energy_and_motion": "O 99%; stretches Bi–O"}, {"frequency_cm-1": 593, "symmetry": "T", "area_percent_of_strongest": "<1", "kinetic_energy_and_motion": "O 96%; stretches Bi–O"}, {"frequency_cm-1": 649, "symmetry": "T", "area_percent_of_strongest": "<1", "kinetic_energy_and_motion": "O 98%; stretches Bi–O"}, {"frequency_cm-1": 657, "symmetry": "E", "area_percent_of_strongest": 6, "kinetic_energy_and_motion": "O 98%; stretches Bi–O"}], "optical_modes_by_where_symmetry_allows_them": {"Raman": "6A + 6E", "Raman and infrared": "22T"}, "mean_electronic_permittivity": 4.47}, "structure": {"cell": {"a": 9.717}, "sites": [["Sr", "8c", 0.1433, 0.1433, 0.1433], ["Bi", "12e", 0.1665, 0.5, 0], ["O", "2a", 0, 0, 0], ["O", "12d", 0.3574, 0, 0], ["O", "24f", 0.0087, 0.2845, 0.6783]], "relaxed_in": "r²SCAN", "starting_structure": "a calculated one from the Alexandria database"}, "ground_state": {"method": "r²SCAN", "program": "dft", "energy_above_hull_meV_per_atom": 66, "magnetic_order": "none"}, "notes_on_the_results": {"notes": ["The line at 400 cm⁻¹ is 73% as strong as the strongest, so the calculation's error could make them change places.", "In the vibration at 539 cm⁻¹, with the largest move of an atom taken as 0.1 Å, the first-order changes of length include −0.02 to +0.07 Å for Bi–O (2.08 to 2.13 Å long, and changing most at 2.13) and −0.07 to 0.00 Å for Sr–O (2.41 to 2.86 Å long, and changing most at 2.86).", "For the three strongest lines, the sites with at least 15% of the kinetic energy are: O2 (71%) and O3 (27%) in the A line at 539 cm⁻¹; O3 (86%) in the A line at 400 cm⁻¹; O3 (80%) and O2 (20%) in the A line at 474 cm⁻¹. An element's sites are numbered in the structure's order.", "With a least direct gap of only 0.72 eV in r²SCAN, the Raman strengths are rough, and in our test a gap of 1.2 eV gave ZnO the wrong strongest line. They grow fast as a gap narrows, so any error in the gap shows in them, and a laser of 2.33 eV that is near the real gap, or above it, gives other strengths, by resonance.", "A separate calculation of its harmonic spectrum, by frozen waves, found no imaginary mode at its own wavevectors.", "The remaining notes are on the crystal's structure and ground state.", "At its size, the gap in r²SCAN is typically 20 to 40% too narrow, by our tests, and can be under half the real one."]}, "run_times": {"this_property": ["r²SCAN DFPT Γ-point phonons, permittivity and Born charges with their ground state (29 atoms, 5×5×5 k-mesh, further k-points of its own for the field's response): 4.5 min on 16 vCPUs (AMD EPYC).", "r²SCAN DFPT Raman tensors and χ⁽²⁾ with their ground state (29 atoms, 3×3×3 k-mesh, 5×5×5 k-mesh for the density and further k-points of its own for the field's response): 9.7 min on 16 vCPUs (Intel Xeon).", "Together these used 3.8 vCPU-hours."]}}